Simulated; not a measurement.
{"formula": "NiNb2O6", "space_group": "P4_2/mnm", "property": "orbital make-up of the electronic states", "method": {"name": "r²SCAN+U (U = 2.4 eV on Ni), with Löwdin's projections of the states", "program": "our DFT code", "known_error": "In our tests on eleven compounds of Cr to Ni, VASP's U, which acts on other orbitals than our DFT code's, gave the d states 1 to 9 points more of the valence edge, in one made the lowest empty state another band's, and moved the d states' centre up by up to 0.4 eV and the anion's p down by up to 0.6 in the five where those were compared, while another choice of orbitals often changes a share by 10 to 60% of itself."}, "notes": ["Our DFT code projects the states on free atoms' orbitals, made orthogonal by Löwdin's method, and our own script averages over energy, so counts and shares are approximate.", "A shell's centre is the mean energy of the middle 80% of its filled states, over all its element's atoms, and its marks are the means around their 10% and 90% points. Its count includes its share of the bonds, so a formally empty shell has one too.", "What a shell has below the lowest energy that is counted, as in the 2s bands of N, O and F, is left out, so its count can be short.", "Energies are from the valence-band top, and states are counted down to −12 eV. A shell may have gaps between its marks, so its centre is a mean and needn't be a level. Weight in a distant band can pull a mark far out, and the centre too.", "The U lowers the filled states of the shell that it acts on and raises the empty ones, so these figures depend on its size.", "The shares of the highest filled and the lowest empty state are means over any states that are degenerate with them. Those within 0.3 eV can differ, since a flatter band nearby can outweigh that state.", "The rest of the states lies in shells that aren't named, such as most elements' outer s, or in no orbital, as between the atoms. Most metals' empty p shells aren't projected on, so their neighbours' counts and shares take in part of that weight.", "The remaining notes are on the crystal's structure and ground state.", "In our tests on oxides of divalent Mn or Ni, the gap in r²SCAN with a U was mostly too narrow, by up to 1.8 eV.", "r²SCAN+U can choose the wrong magnetic order, or give one to a crystal that really has none."], "structure": {"cell": {"a": 4.733, "c": 9.098}, "sites": [["Ni", "2a", 0, 0, 0], ["Nb", "4e", 0, 0, 0.3315], ["O", "4f", 0.3097, 0.3097, 0], ["O", "8j", 0.2976, 0.2976, 0.3262]], "relaxed_in": "r²SCAN+U (U = 2.4 eV on Ni)", "starting_structure": "a calculated one from the Materials Project"}, "values": {"filled_shells": {"Ni 3d": {"electrons_per_atom": 8.2, "centre_eV": -2.45, "lower_mark_eV": -5.0, "upper_mark_eV": -0.7}, "Nb 4d": {"electrons_per_atom": 2.4, "centre_eV": -4.04, "lower_mark_eV": -5.6, "upper_mark_eV": -1.7}, "O 2p": {"electrons_per_atom": 4.9, "centre_eV": -2.7, "lower_mark_eV": -5.1, "upper_mark_eV": -0.7}}, "shares_within_0.3_eV_of_the_valence_band_top_percent": {"O 2p": 79, "Ni 3d": 17, "Nb 4d": 2, "the rest": 2}, "shares_within_0.3_eV_of_the_conduction_band_bottom_percent": {"Nb 4d": 86, "O 2p": 9, "Ni 3d": 3, "the rest": 1}, "shares_of_the_highest_filled_state_percent": {"O 2p": 97, "Ni 3d": 2}, "shares_of_the_lowest_empty_state_percent": {"Nb 4d": 91, "O 2p": 5, "Ni 3d": 3, "the rest": 1}}, "ground_state": {"method": "r²SCAN+U", "program": "our DFT code", "energy_above_hull_meV_per_atom": 30, "magnetic_order": "antiferromagnetic"}, "notes_on_the_results": {"notes": ["The remaining notes are on the crystal's structure and ground state.", "The crystal lies 30 meV per atom above another structure of this formula, a measured one (COD 2002316) in space group Pbcn."]}, "run_times": {"this_property": ["Our DFT code, r²SCAN+U single point with density of states (36 atoms, 54 k-points, 432-point k-mesh for the density of states, spin-polarised): 6.9 min on 16 vCPUs (AMD EPYC)."]}}